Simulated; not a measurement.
{"material": "amorphous SiO₂/largely crystalline HfO₂ with an oxide layer of 50% Mg and 50% Zr", "family": "dipole layers between amorphous silica and largely crystalline hafnia", "design": {"dopant": "Zr", "codopant": "Mg", "share": 50}, "added_cations_1e14_per_cm2": {"Mg": 3.63, "Zr": 3.63}, "method": "Learned potentials made this structure. NEP89 quenched the two films, and PET-MAD relaxed them, and then, with every mass set to 25 u, melted the middle of the stack at 5000 K, held it at 3200 K for 4.5 ps, cooled it to 1400 K in 9 ps and then to 100 K, and relaxed it. r²SCAN at 500 eV (PAW, Γ point, dipole correction) then relaxed it for up to 12 steps, towards 0.12 eV/Å. Atoms tagged 0 stayed where the potentials put them, and those tagged 2 moved as one body. The undoped stacks' and crystalline oxides' values were calculated beforehand in the DFT code, with the same PAW files. A threshold shift is the vacuum step of a blank, which is the same stack with a layer of HfO₂, less this stack's.", "check_against_measurements": "This method missed its check: for six elements, differences between mean shifts were 0.32 V off, where 0.25 was allowed and predicting no change gives 0.44. That supports a large change's direction, and not its size. The other quantities are unchecked. No measured shift was compared for Zr.", "limits": "There is no silicon channel, gate metal or fixed charge, and the layer was put at the interface by hand. The potentials have no explicit long-range electrostatics. PET-MAD's energies favour large dipoles more than r²SCAN's do, so it probably exaggerates differences between layers. The slab's free faces can set its gap. The melt's height is fixed by an assumed volume for each oxide, which the added thickness mostly repeats.", "note": "This is one small glass. Its step scatters from glass to glass by 0.6 to 1.2 V, depending on the layer, so only the mean of many is a prediction. A state's shares are as the DFT code divides it among the atoms, and another division would give other shares.", "zero_of_the_shifts": "The blank only adds HfO₂ to HfO₂, which should shift nothing, yet its vacuum step lies 0.26 ± 0.05 V from that of the stack with no layer, for an unknown cause. So the zero of these shifts is unsure by about that much, and those from the blank were mostly more negative than the measured ones. This layer's mean shift is negative from the blank and positive from the stack with no layer, so the calculation doesn't show which way it moves a threshold.", "threshold_shift_of_all_cells_V": {"mean": -0.186, "standard_error": 0.068, "cells": 127, "mean_from_the_stack_with_no_layer": 0.075}, "r2SCAN": {"vacuum_step_hafnia_less_silica_eV": -0.039, "slab_gap_eV": 3.835, "highest_filled_state_shares": {"O": 0.96, "Si": 0.0, "Hf": 0.04, "Zr": 0.0, "Mg": 0.0}, "lowest_empty_state_shares": {"O": 0.44, "Si": 0.0, "Hf": 0.54, "Zr": 0.01, "Mg": 0.0}, "threshold_shift_V": -1.511, "largest_force_left_eV_per_angstrom": 0.171, "dopants": {"Mg": {"effective_coordination_number": 4.4, "oxygen_bond_angstrom": 2.016, "share_of_its_oxygens_on_Si": 0.41, "share_of_its_oxygens_on_Hf": 0.76}, "Zr": {"effective_coordination_number": 5.51, "oxygen_bond_angstrom": 2.088, "share_of_its_oxygens_on_Si": 0.48, "share_of_its_oxygens_on_Hf": 0.62}}, "Si_O_Si_bridges": 41, "oxygens_on_one_Si": 15, "O_O_bonds": 0}, "structure_from_the_learned_potentials": {"cell_angstrom": [10.5, 10.5, 29.0], "elements": "O O Si O O O O O O O Si O O O Si Si O O Si Si O O Si Si O O Si O Si Si O Si Si Si Si Si O Si Si O Si O Si O O O O O Si O O O O O O Si O O O O O O O Si O O Si O O O O O Hf O O Hf O O O O O Hf Hf Hf O Hf O O O O Hf O O O Hf O O Hf Hf O O O O O O O Hf O O O Hf Hf Hf O O O O O O O O Hf O O O Hf Hf Hf O Hf O Hf O O Hf O O O O Hf Hf Hf O O O Zr Mg O Mg O Zr O O O Zr O O O O Mg O Zr Mg O", "tags": "01011101001011010000100101111100011100000000010100001111011111011111100021121221221111222221221111221121121221112112212122112112122221121122122111111111111111111111", "positions_angstrom": [[8.918, 8.432, 8.52], [0.653, 6.502, 15.767], [9.775, 1.052, 7.286], [7.188, 9.852, 10.109], [9.466, 9.284, 10.835], [5.694, 0.84, 11.559], [4.837, 8.443, 8.118], [0.604, 8.266, 13.323], [6.283, 1.078, 8.734], [0.777, 1.049, 6.699], [5.184, 7.124, 13.749], [5.702, 6.305, 5.69], [1.258, 9.977, 10.213], [5.13, 6.744, 10.159], [7.134, 6.383, 6.562], [10.071, 8.504, 17.606], [3.78, 4.45, 5.435], [2.109, 9.531, 5.574], [1.842, 8.138, 6.415], [5.511, 2.351, 8.088], [2.108, 8.391, 15.234], [2.535, 3.349, 7.388], [4.111, 5.93, 6.085], [7.998, 3.789, 10.541], [6.579, 3.515, 7.865], [8.818, 7.549, 17.385], [10.306, 0.186, 10.335], [0.754, 5.614, 11.811], [0.406, 7.929, 14.949], [8.235, 8.657, 9.949], [4.159, 5.885, 7.709], [8.142, 3.76, 7.587], [2.794, 3.078, 8.958], [3.752, 4.438, 13.797], [1.841, 4.41, 11.504], [10.231, 4.587, 12.646], [8.94, 2.442, 6.987], [2.239, 0.499, 6.272], [9.228, 8.556, 6.929], [8.087, 7.658, 6.16], [5.133, 6.892, 8.552], [8.111, 5.044, 6.562], [3.501, 2.99, 6.124], [4.367, 2.756, 9.157], [4.866, 2.257, 6.614], [10.271, 1.095, 11.63], [2.849, 6.98, 5.766], [6.703, 4.758, 10.696], [3.508, 9.333, 8.447], [3.264, 0.193, 7.553], [6.653, 6.576, 8.104], [2.259, 8.384, 7.984], [7.719, 7.314, 10.702], [3.254, 4.52, 12.237], [2.521, 4.078, 14.789], [2.577, 0.387, 10.506], [0.204, 7.961, 6.472], [2.14, 4.23, 9.912], [7.64, 2.2, 10.628], [6.152, 6.451, 12.619], [9.317, 10.268, 13.911], [2.898, 0.419, 12.066], [8.663, 4.085, 9.098], [6.692, 0.894, 10.301], [3.74, 9.907, 9.916], [8.939, 4.33, 11.732], [6.435, 6.312, 11.053], [2.204, 1.741, 9.7], [1.483, 0.329, 14.456], [9.102, 10.183, 6.677], [2.8, 1.732, 5.341], [9.939, 0.973, 8.906], [10.358, 8.06, 23.232], [6.564, 9.401, 16.797], [7.27, 1.501, 18.905], [6.858, 2.812, 23.234], [4.362, 0.606, 17.392], [1.611, 4.105, 23.606], [3.358, 1.336, 21.845], [6.039, 7.778, 19.039], [10.356, 9.311, 21.648], [3.358, 2.81, 23.232], [6.486, 0.871, 17.21], [5.413, 7.768, 17.203], [0.149, 2.394, 15.745], [6.857, 6.018, 19.308], [8.608, 1.666, 23.659], [3.358, 6.587, 21.847], [6.859, 6.586, 21.846], [8.606, 9.355, 23.606], [8.608, 5.474, 22.134], [7.167, 9.082, 13.186], [10.359, 6.589, 21.843], [1.607, 1.664, 23.657], [3.305, 1.057, 19.091], [1.65, 4.47, 17.691], [5.019, 3.446, 13.797], [10.387, 4.512, 19.075], [3.358, 8.061, 23.234], [5.108, 1.664, 23.658], [10.188, 2.586, 18.804], [9.99, 4.856, 14.204], [10.357, 1.338, 21.846], [9.618, 4.807, 17.154], [3.578, 8.604, 17.26], [5.108, 6.914, 23.658], [0.836, 4.292, 15.831], [6.857, 9.31, 21.65], [10.357, 4.061, 21.652], [0.869, 7.816, 18.32], [10.226, 1.202, 17.432], [5.523, 10.18, 13.16], [6.859, 8.059, 23.233], [1.794, 0.18, 20.036], [6.082, 2.601, 16.344], [5.104, 4.105, 23.607], [8.604, 4.106, 23.608], [6.818, 6.141, 17.225], [6.858, 1.337, 21.847], [5.038, 0.786, 20.042], [8.61, 6.914, 23.659], [5.108, 0.224, 22.133], [9.08, 7.605, 14.635], [1.564, 5.329, 20.003], [3.358, 4.061, 21.648], [3.314, 4.856, 19.113], [6.106, 2.628, 19.944], [1.607, 0.225, 22.131], [5.032, 5.446, 20.08], [5.108, 5.475, 22.134], [5.107, 9.355, 23.607], [8.606, 0.226, 22.133], [6.858, 4.06, 21.65], [6.561, 4.06, 18.678], [2.889, 10.187, 16.198], [1.606, 9.355, 23.604], [3.996, 5.943, 17.55], [8.742, 5.494, 19.929], [3.358, 9.309, 21.649], [10.358, 2.81, 23.234], [8.564, 6.016, 15.963], [1.607, 5.475, 22.134], [1.607, 6.914, 23.659], [8.457, 0.677, 16.468], [4.165, 5.958, 14.239], [10.291, 1.443, 13.654], [9.174, 8.636, 12.75], [5.948, 7.628, 15.084], [5.959, 4.452, 16.833], [4.35, 8.358, 12.998], [7.915, 9.5, 15.151], [1.754, 0.79, 17.459], [10.402, 9.105, 16.097], [7.279, 4.656, 15.214], [6.816, 2.825, 14.467], [3.989, 10.318, 14.542], [4.008, 2.967, 19.102], [0.856, 3.343, 12.409], [8.593, 2.447, 13.691], [2.281, 7.094, 16.983], [6.538, 0.632, 14.635], [2.372, 9.43, 13.367], [0.701, 9.115, 19.825], [9.877, 9.87, 18.498]]}, "structure_after_r2SCAN": {"cell_angstrom": [10.5, 10.5, 29.0], "elements": "O O Si O O O O O O O Si O O O Si Si O O Si Si O O Si Si O O Si O Si Si O Si Si Si Si Si O Si Si O Si O Si O O O O O Si O O O O O O Si O O O O O O O Si O O Si O O O O O Hf O O Hf O O O O O Hf Hf Hf O Hf O O O O Hf O O O Hf O O Hf Hf O O O O O O O Hf O O O Hf Hf Hf O O O O O O O O Hf O O O Hf Hf Hf O Hf O Hf O O Hf O O O O Hf Hf Hf O O O Zr Mg O Mg O Zr O O O Zr O O O O Mg O Zr Mg O", "tags": "01011101001011010000100101111100011100000000010100001111011111011111100021121221221111222221221111221121121221112112212122112112122221121122122111111111111111111111", "positions_angstrom": [[8.918, 8.432, 8.52], [1.156, 6.709, 15.684], [9.775, 1.052, 7.286], [7.294, 9.912, 10.096], [9.529, 9.28, 10.841], [5.828, 0.788, 11.626], [4.837, 8.443, 8.118], [1.024, 8.533, 13.245], [6.283, 1.078, 8.734], [0.777, 1.049, 6.699], [5.123, 7.216, 13.639], [5.702, 6.305, 5.69], [1.264, 9.971, 10.112], [5.114, 6.749, 10.157], [7.134, 6.383, 6.562], [10.386, 8.833, 17.511], [3.78, 4.45, 5.435], [2.109, 9.531, 5.574], [1.842, 8.138, 6.415], [5.511, 2.351, 8.088], [2.528, 8.65, 15.152], [2.535, 3.349, 7.388], [4.111, 5.93, 6.085], [8.012, 3.853, 10.553], [6.579, 3.515, 7.865], [9.009, 8.14, 17.04], [10.336, 0.202, 10.323], [0.783, 5.62, 11.803], [0.868, 8.124, 14.865], [8.285, 8.672, 9.964], [4.159, 5.885, 7.709], [8.142, 3.76, 7.587], [2.794, 3.078, 8.958], [3.844, 4.533, 13.6], [1.83, 4.41, 11.45], [10.237, 4.623, 12.698], [8.94, 2.442, 6.987], [2.239, 0.499, 6.272], [9.228, 8.556, 6.929], [8.087, 7.658, 6.16], [5.133, 6.892, 8.552], [8.111, 5.044, 6.562], [3.501, 2.99, 6.124], [4.367, 2.756, 9.157], [4.866, 2.257, 6.614], [10.346, 1.127, 11.593], [2.849, 6.98, 5.766], [6.7, 4.796, 10.698], [3.508, 9.333, 8.447], [3.264, 0.193, 7.553], [6.653, 6.576, 8.104], [2.259, 8.384, 7.984], [7.706, 7.333, 10.639], [3.286, 4.316, 12.077], [2.742, 4.098, 14.707], [2.538, 0.428, 10.414], [0.204, 7.961, 6.472], [2.073, 4.23, 9.851], [7.638, 2.266, 10.651], [6.216, 6.567, 12.606], [9.641, 10.483, 13.908], [2.79, 0.689, 11.953], [8.663, 4.085, 9.098], [6.739, 0.924, 10.307], [3.733, 9.93, 9.914], [8.947, 4.462, 11.726], [6.439, 6.355, 11.042], [2.147, 1.734, 9.562], [1.828, 0.622, 14.46], [9.102, 10.183, 6.677], [2.8, 1.732, 5.341], [9.939, 0.973, 8.906], [10.59, 8.44, 23.116], [6.68, 9.646, 16.389], [7.394, 1.791, 18.623], [7.089, 3.192, 23.118], [4.629, 0.994, 17.235], [1.842, 4.485, 23.49], [3.589, 1.717, 21.729], [6.32, 8.114, 18.897], [10.588, 9.692, 21.532], [3.589, 3.191, 23.116], [6.684, 1.164, 16.879], [5.572, 8.066, 17.101], [0.361, 2.662, 15.74], [7.085, 6.346, 19.218], [8.84, 2.046, 23.543], [3.589, 6.968, 21.731], [7.09, 6.967, 21.73], [8.838, 9.735, 23.49], [8.84, 5.855, 22.018], [7.524, 9.109, 13.515], [10.59, 6.969, 21.727], [1.838, 2.044, 23.541], [3.575, 1.352, 18.996], [1.921, 4.599, 17.671], [5.27, 3.793, 13.658], [10.631, 4.849, 19.055], [3.59, 8.441, 23.118], [5.339, 2.045, 23.542], [10.341, 2.929, 18.797], [10.193, 5.114, 14.232], [10.589, 1.718, 21.73], [9.916, 5.204, 17.116], [3.78, 9.014, 17.316], [5.34, 7.295, 23.542], [1.153, 4.528, 15.82], [7.088, 9.69, 21.534], [10.588, 4.442, 21.536], [1.051, 8.017, 18.273], [10.505, 1.55, 17.44], [5.974, 10.301, 13.346], [7.091, 8.44, 23.117], [2.022, 0.528, 19.926], [6.4, 2.973, 16.157], [5.335, 4.486, 23.491], [8.836, 4.487, 23.492], [7.165, 6.476, 17.131], [7.09, 1.718, 21.731], [5.285, 1.066, 19.944], [8.842, 7.294, 23.543], [5.339, 0.604, 22.018], [9.595, 7.802, 14.567], [1.812, 5.704, 19.9], [3.589, 4.441, 21.533], [3.56, 5.145, 19.061], [6.353, 2.896, 19.776], [1.838, 0.605, 22.015], [5.25, 5.817, 19.972], [5.339, 5.855, 22.018], [5.338, 9.735, 23.491], [8.838, 0.606, 22.018], [7.089, 4.44, 21.535], [6.772, 4.396, 18.568], [3.121, 10.54, 16.116], [1.837, 9.736, 23.489], [4.19, 6.298, 17.51], [8.989, 5.877, 19.819], [3.589, 9.69, 21.533], [10.589, 3.191, 23.118], [8.865, 6.264, 15.845], [1.838, 5.855, 22.018], [1.838, 7.295, 23.543], [8.794, 0.837, 16.489], [3.905, 6.16, 13.732], [10.619, 1.634, 13.627], [9.52, 8.836, 12.8], [5.676, 7.481, 15.101], [6.3, 4.796, 16.701], [4.607, 8.619, 12.908], [8.504, 9.642, 15.341], [2.023, 1.149, 17.395], [10.888, 9.354, 16.018], [7.567, 4.986, 15.063], [7.103, 3.179, 14.278], [4.32, 10.588, 14.483], [4.282, 3.255, 19.035], [0.857, 3.378, 12.4], [8.984, 2.779, 13.661], [2.577, 7.437, 16.975], [6.92, 1.059, 14.58], [2.753, 9.692, 13.293], [0.994, 9.392, 19.77], [10.224, 10.167, 18.426]]}, "run_times": ["melt and quench of 2 cells with the learned potential PET-MAD, 64 runs (164 atoms): 2,145 to 4,724 s each on 4 vCPUs (AMD EPYC, Intel Xeon).", "r²SCAN relaxation, 127 runs (164 atoms): 98 to 1,416 s each on 16 vCPUs (AMD EPYC, Intel Xeon).", "HSE06 single point, 4 runs (164 atoms): 370 to 740 s each on 16 vCPUs (AMD EPYC, Intel Xeon)."]}